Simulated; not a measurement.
{"formula": "C6H10Br2HgN2S4", "space_group": "P-1", "property": "Bader charges", "method": {"name": "r²SCAN+rVV10, with Bader's analysis of the density", "program": "our DFT code", "known_error": "In our tests on over 100 crystals, our DFT code's and VASP's mean charges of an element differed by 0.01 e in the median, and by about 0.3 e at most, in perchlorates, where our DFT code's match a calculation with all the electrons."}, "notes": ["Sites are numbered by element in the order of the structure's list, and are given only where an element's atoms differ by 0.05 e or more.", "A Bader charge is not an oxidation state: in a salt it's usually smaller, and in an alloy it also counts how the atoms share the space.", "Our own script averages the atoms' charges, and gives any maximum of the density on a bond between two like atoms of a non-metal or metalloid to those atoms.", "The values leave out spin–orbit coupling.", "The remaining notes are on the crystal's structure and ground state.", "In a crystal of molecules, the gap in r²SCAN+rVV10 was typically 35 to 45% narrower than by G₀W₀ in our tests."], "structure": {"cell": {"a": 7.503, "b": 8.88, "c": 10.918, "alpha": 82.99, "beta": 73.4, "gamma": 80.26}, "sites": [["N", "2i", 0.1212, 0.0762, 0.0793], ["N", "2i", 0.3171, 0.4287, 0.4904], ["H", "2i", 0.0757, 0.0953, 0.2754], ["H", "2i", 0.0603, 0.3663, 0.2529], ["H", "2i", 0.0693, 0.6114, 0.8634], ["H", "2i", 0.0432, 0.3828, 0.584], ["H", "2i", 0.1299, 0.8633, 0.78], ["H", "2i", 0.1182, 0.9619, 0.0739], ["H", "2i", 0.1285, 0.1131, 0.5935], ["H", "2i", 0.1945, 0.3688, 0.6848], ["H", "2i", 0.3145, 0.5441, 0.4926], ["H", "2i", 0.3532, 0.1226, 0.6161], ["Hg", "2i", 0.4109, 0.7185, 0.2337], ["C", "2i", 0.0186, 0.1498, 0.1965], ["C", "2i", 0.0444, 0.319, 0.1699], ["C", "2i", 0.1873, 0.3456, 0.5907], ["C", "2i", 0.2476, 0.1766, 0.5677], ["C", "2i", 0.252, 0.1477, 0.9976], ["C", "2i", 0.3999, 0.3598, 0.3839], ["S", "2i", 0.2601, 0.3266, 0.0398], ["S", "2i", 0.3557, 0.1725, 0.3955], ["S", "2i", 0.3978, 0.0688, 0.8641], ["S", "2i", 0.4623, 0.5659, 0.7538], ["Br", "2i", 0.1503, 0.7019, 0.1124], ["Br", "2i", 0.2244, 0.8088, 0.4687]], "relaxed_in": "r²SCAN+rVV10", "starting_structure": "a measured one from the Crystallography Open Database"}, "values": {"mean_charges_e": {"N": -1.29, "H": 0.16, "Hg": 0.61, "C": 0.15, "S": 0.15, "Br": -0.57}, "charges_of_unlike_sites_e": {"H1": 0.06, "H2": 0.07, "H3": 0.08, "H4": 0.05, "H5": 0.08, "H6": 0.49, "H7": 0.1, "H8": 0.08, "H9": 0.48, "H10": 0.08, "C1": 0.36, "C2": -0.09, "C3": 0.36, "C4": -0.1, "C5": 0.2, "C6": 0.17, "S1": 0.25, "S2": 0.22, "S3": 0.05, "S4": 0.09}, "mean_basin_volumes_Å3": {"N": 13.1, "H": 5.7, "Hg": 23.9, "C": 8.7, "S": 26.8, "Br": 38.0}}, "ground_state": {"method": "r²SCAN+rVV10", "program": "our DFT code", "energy_above_hull_meV_per_atom": 176, "magnetic_order": "none"}, "run_times": {"this_property": ["Our DFT code, r²SCAN+rVV10 single point with Bader charges (50 atoms, 60 k-points): 27 s on 16 vCPUs (AMD EPYC)."]}}